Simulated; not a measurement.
{"formula": "Ba6Ni25S27", "space_group": "Pm-3m", "property": "optical response and colour of a metal", "method": {"name": "r²SCAN", "program": "dft", "known_error": "In our tests on 21 metals, its reflectance near 633 nm missed the measured one by 4 percentage points in the median, but by 19 to 28 in copper, TiN and AuAl₂, and in an earlier test by 38 in VN."}, "notes": ["The spectrum is that of independent particles, without local fields or spin–orbit coupling. The free electrons' damping isn't calculated, but taken as 0.1 eV. The transitions between bands are smeared by 0.1 eV, and their lifetimes, which would smooth peaks and dips, are left out.", "A reflectance is a flat surface's at normal incidence, and the colour is that of its mirror reflection in daylight. They and ε are means over polarisations. The film is free-standing and has that mean ε, and the sunlight is AM1.5G. The sphere is far smaller than the wavelength, and a value for a range is a mean over photon energy. The dip is the lowest clear local minimum from 390 to 750 nm, and its place is only rough.", "These are the figures of the magnetic order that is given, and can change much with that order. The plasma energy and colour can be far off if the moments are false.", "The lowest plasmon is taken as the first energy at which ε₁ rises through zero with an ε₂ under 2, or under 5 if that zero is sharp. The strongest peak of energy loss can lie far higher. Over 8 eV ε₁ often grazes zero, so the plasmon can be many eV wide, and another zero could have counted. Its energy hasn't been tested against measurement.", "The remaining notes are on the crystal's structure and ground state.", "r²SCAN can give a metal moments that are too large, or that the real one lacks, and can choose the wrong order."], "caution": "The crystal's structure or ground state is in some doubt; see the notes after the results.", "values": {"unscreened_plasma_energy_of_free_electrons_eV": 1.31, "lowest_plasmon_eV": 15.55, "interband_onset_eV": null, "reflectance_percent": {"450 nm": 25, "550 nm": 42, "633 nm": 39, "650 nm": 41}, "permittivity_at_633_nm": {"ε1": 0.42, "ε2": 8.9}, "dip_in_reflectance": {"wavelength_nm": 400, "reflectance_percent": 15}, "interband_ε2": {"0.5 eV": 53, "0.75 eV": 31, "1 eV": 19, "1.25 eV": 11, "1.5 eV": 9.8, "2 eV": 8.8, "3 eV": 3.3, "5 eV": 7.1}, "colour_CIELAB": {"L*": 69, "a*": -8, "b*": 17, "C*": 19}, "sunlight_absorbed_by_an_opaque_piece_percent": 56, "daylight_through_a_10_nm_film_percent": 47, "absorption_of_a_small_sphere_in_water_um2_per_um3": {"400 to 700 nm": 29, "700 to 1350 nm": 11}, "mean_interband_ε2_from_800_to_2500_nm": 22}, "structure": {"cell": {"a": 10.02}, "sites": [["Ba", "6e", 0.3054, 0, 0], ["Ni", "1b", 0.5, 0.5, 0.5], ["Ni", "24m", 0.366, 0.366, 0.1404], ["S", "1a", 0, 0, 0], ["S", "6f", 0.2567, 0.5, 0.5], ["S", "8g", 0.2225, 0.2225, 0.2225], ["S", "12h", 0.2636, 0.5, 0]], "relaxed_in": "r²SCAN", "starting_structure": "a measured one from the Crystallography Open Database"}, "ground_state": {"method": "r²SCAN", "program": "dft", "energy_above_hull_meV_per_atom": 41, "magnetic_order": "ferrimagnetic", "kind_of_order_is_decided_in_this_method": false}, "notes_on_the_results": {"notes": ["The mean ε₁ first rises through zero at 1.51 eV, but with an ε₂ of 9.8 that is too damped to count as a plasmon. The lowest zero that is sharp, or has little loss, is the plasmon at 15.55 eV.", "Up to 8 eV, the mean ε₂ of the transitions between bands has a local peak of 7.3 at 5.7 eV. It is already over 1 at 0.3 eV, the lowest energy that is looked at, so no onset is given. A clear window, in which it stays under 1 just above the plasmon, is looked for only where the plasmon lies under 5 eV.", "Between 0.5 and 5 eV, a small sphere of it in water absorbs with its most prominent peak at 2.63 eV, where its cross-section for each volume is 41 μm² per μm³ and ε is −0.39 + 4.7i. The sphere's plasmon needs ε₁ near −3.5 and a small ε₂.", "The remaining notes are on the crystal's structure and ground state.", "The magnetic order is undecided, since the lowest states are too close to rank with confidence."]}, "run_times": {"this_property": ["r²SCAN single point with independent-particle optics (58 atoms, 128 k-points, 789 bands, k·p interpolation between the k-points, spin-polarised): 8.3 min on 16 vCPUs (AMD EPYC)."]}}